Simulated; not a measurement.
{"formula": "Tl2BaMnBr6", "space_group": "P2_1/c", "property": "relaxed structure and formation energy", "method": {"name": "r²SCAN+U+rVV10 (U = 1.7 eV on Mn)", "program": "our DFT code", "known_error": "On oxides and halides with a U in our tests, it missed measured formation enthalpies by 0.03 eV per atom and volumes by 2% on average. Its competing phases and elements may have used any of our builds. Put on one zero, their energies agreed within 0.13 meV per atom in nine of ten, but about one magnetic run in fifty ended in another state."}, "notes": ["A learned potential took the relaxation's first steps, and DFT finished it. No distortion of lower symmetry was looked for, except any that an order of spins or orbitals brings, so the crystal may be unstable against one.", "The values with spin–orbit coupling rest on a further run, with no atom moved and the spins started along c. All the others leave it out. In our tests on six compounds, our DFT code and VASP differed by 0.01 eV per atom on average in the coupling's effect on the formation energy.", "The hull is built from a list of measured and predicted phases of these elements, in the same method. Most of those were relaxed by a learned potential and then loosely by DFT, which in a few left the potential's cell as it was.", "The energies of the metals with a U, and of O₂, F₂ and Cl₂, each have a shift that is fitted to measured formation enthalpies.", "A label such as Br1 counts that element's sites, in the structure's order.", "Our list of phases has no other structure of this formula, so none was compared.", "Its gap is called direct or indirect in the zone of the magnetic cell, which is twice as large as the crystal's primitive cell and folds its bands.", "In our tests on five chlorides and bromides, the gap in r²SCAN with a U was up to 1.5 eV too narrow.", "With spin–orbit coupling a gap in r²SCAN+U+rVV10 is usually too narrow, so it needn't be nearer the real one than the gap without.", "r²SCAN+U+rVV10 can choose the wrong magnetic order, or give one to a crystal that really has none."], "caution": "Some of these results are doubtful; see the notes after them.", "structure": {"cell": {"a": 7.304, "b": 8.301, "c": 13.349, "beta": 124.42}, "sites": [["Tl", "4e", 0.2902, 0.0924, 0.749], ["Ba", "2a", 0, 0, 0], ["Mn", "2d", 0.5, 0, 0.5], ["Br", "4e", 0.1433, 0.0413, 0.2714], ["Br", "4e", 0.2396, 0.6606, 0.0497], ["Br", "4e", 0.4158, 0.2121, 0.0633]], "relaxed_in": "r²SCAN+U+rVV10 (U = 1.7 eV on Mn)", "before_relaxation": {"source": "a calculated one from the Alexandria database", "space_group": "P2_1/c", "cell": {"a": 7.749, "b": 8.194, "c": 13.529, "beta": 123.53}, "sites": [["Tl", "4e", 0.2876, 0.0808, 0.7579], ["Ba", "2a", 0, 0, 0], ["Mn", "2d", 0.5, 0, 0.5], ["Br", "4e", 0.158, 0.0314, 0.2754], ["Br", "4e", 0.2761, 0.6738, 0.0591], ["Br", "4e", 0.394, 0.2171, 0.0604]]}}, "values": {"formation_energy_eV_per_atom": -1.472, "energy_above_hull_meV_per_atom": 65, "band_gap_eV": 3.92, "gap_is_direct": false, "least_direct_gap_eV": 3.94, "density_g_per_cm3": 5.37, "volume_Å3_per_atom": 33.38, "magnetic_order": "antiferromagnetic", "kind_of_order_is_decided_in_this_method": false, "net_moment_μB_per_formula_unit": 0.0, "formation_energy_with_spin_orbit_eV_per_atom": -1.435, "band_gap_with_spin_orbit_eV": 3.64, "dimensions_of_bonding": 3, "is_polar": false, "nearest_neighbours_Å": {"Mn–Br": 2.69, "Ba–Br": 3.17, "Tl–Br": 3.22}, "neighbours": {"Tl": "7 Br at 3.22 to 3.71 Å [1 more Br at 3.88 Å]", "Ba": "6 Br (2 at 3.17 and 4 at 3.18 Å) [BaBr₆ octahedron, angles 84 to 96°]", "Mn": "6 Br (4 at 2.69 and 2 at 2.72 Å) [MnBr₆ octahedron]", "Br1": "1 Mn at 2.69 Å, 1 Ba at 3.17 Å and 2 Tl at 3.22 and 3.29 Å", "Br2": "1 Mn at 2.69 Å, 1 Ba at 3.18 Å and 3 Tl (1 at 3.24, 1 at 3.58 and 1 at 3.71 Å)", "Br3": "1 Mn at 2.72 Å, 1 Ba at 3.18 Å and 2 Tl at 3.35 and 3.49 Å"}, "lowest_mixture_of_other_formulas": [{"formula": "TlMnBr3", "space_group": "Pnma", "share_of_atoms": 0.5, "formation_energy_eV_per_atom": -1.159, "structure_is_by_analogy": true}, {"formula": "BaBr2", "space_group": "Pnma", "share_of_atoms": 0.3, "formation_energy_eV_per_atom": -2.556, "structure_is_from": "the Materials Project"}, {"formula": "TlBr", "space_group": "Pm-3m", "share_of_atoms": 0.2, "formation_energy_eV_per_atom": -0.954, "structure_is_from": "the Materials Project"}], "energy_above_that_mixture_meV_per_atom": 65}, "notes_on_the_results": {"notes": ["Through its 7 Br, Tl shares a face with 1 Ba, edges with 3 Tl, 1 Ba and 3 Mn, and corners with 4 Tl, 2 Ba and 1 Mn. Through its 6 Br, Ba shares faces with 2 Tl, edges with 2 Tl, and corners with 4 Tl and 6 Mn. Through its 6 Br, Mn shares edges with 6 Tl, and corners with 2 Tl and 6 Ba.", "The formation energy is relative to hcp Tl, bcc Ba, Mn's fitted energy and solid Br₂.", "The magnetic order is undecided, since the lowest states are too close to rank with confidence. The spins lie 7.3 Å or more apart and hardly couple, so they would be paramagnetic at all but the lowest temperatures.", "The gap depends on the order: in r²SCAN+U+rVV10 and on the same k-points, another state, with a net moment of 5.0 μB per formula unit, has a gap that is 0.18 eV narrower.", "Occupations of the d shells' natural orbitals, out of 1 for each spin, with U = 1.7 eV on Mn: Mn, majority 1.00 × 4, 0.99 and minority 0.10, 0.09, 0.02 × 3.", "Its band edges weren't searched for again with spin–orbit coupling, so its gap with that may be too wide."]}, "run_times": {"relaxation_and_ground_state": ["The learned potential PET-OMat, first guess at the structure, which DFT may not use (20 atoms): 8 s on 4 vCPUs (Intel Xeon).", "Our DFT code, r²SCAN+U+rVV10 single point, 15 runs (spin-polarised): from 8 s (20 atoms, 16 k-points, light settings) to 28 s (40 atoms, 24 k-points, light settings) on 16 vCPUs (Intel Xeon), summing to 4.2 min.", "Our DFT code, r²SCAN+U+rVV10 relaxation, 7 runs (spin-polarised): from 14 s (20 atoms, 18 k-points, 2 steps) to 93 s (40 atoms, 8 k-points, 8 steps) on 16 vCPUs (Intel Xeon), summing to 5.2 min.", "Our DFT code, r²SCAN+U+rVV10 single point with band energies, 4 runs (40 atoms, spin-polarised): from 32 s (9 k-points, bands at 12 k-points) to 5.4 min (32 k-points, bands at 81 k-points) on 16 vCPUs (Intel Xeon), summing to 10 min.", "Our DFT code, r²SCAN+U+rVV10+SOC single point with band energies (40 atoms, 9 k-points, bands at 12 k-points): 3.2 min on 16 vCPUs (Intel Xeon).", "Together these used 6.1 vCPU-hours."]}}